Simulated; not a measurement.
{"formula": "YMg3Pd4", "space_group": "P4/mmm", "property": "plasma frequency and Fermi velocity", "method": {"name": "r²SCAN", "program": "The DFT code and BoltzTraP2 26.3.1", "known_error": "In our tests on 28 metals, its plasma frequencies missed the measured ones by 13% in the median and were mostly too high, most of all in the magnets Fe and FeSn, at 1.7 and 2.6 times the measured."}, "notes": ["BoltzTraP2 interpolated the bands from 904 irreducible k-points. The sums over the Fermi surface are at 300 K, without spin–orbit coupling. The plasma frequency is Drude's, unscreened. All electrons are taken to have one mean free path λ, which isn't calculated. Correlations that make electrons heavier are left out."], "values": {"plasma_frequency_eV": 5.27, "rms_fermi_velocity_1e5_m_per_s": 7.92, "resistivity_times_mean_free_path_1e-16_ohm_m2": 14.9, "lowest_plasma_frequency_eV": 2.73, "highest_plasma_frequency_eV": 6.16, "resistivity_times_mean_free_path_along_best_axis_1e-16_ohm_m2": 11.3, "resistivity_times_mean_free_path_along_worst_axis_1e-16_ohm_m2": 42.7}, "structure": {"cell": {"a": 4.647, "c": 6.408}, "sites": [["Y", "1a", 0, 0, 0], ["Mg", "1b", 0, 0, 0.5], ["Mg", "1c", 0.5, 0.5, 0], ["Mg", "1d", 0.5, 0.5, 0.5], ["Pd", "4i", 0, 0.5, 0.2661]], "relaxed_in": "r²SCAN", "starting_structure": "a calculated one from the Alexandria database"}, "ground_state": {"method": "r²SCAN", "program": "dft", "energy_above_hull_meV_per_atom": 24, "magnetic_order": "none"}, "notes_on_the_results": {"notes": ["The plasma frequency is 6.16 eV in the ab plane and 2.73 along c, with a root mean square of 5.27. On their own k-mesh, these sums have 0.29 states per eV and atom at the Fermi level.", "The resistivity times λ is 11.3 × 10⁻¹⁶ Ω m² in the ab plane and 42.7 along c, with a harmonic mean of 14.9."]}, "run_times": {"this_property": ["r²SCAN single point with band energies, 2 runs (8 atoms, 300 k-points): 13 s (bands at 60 k-points) and 13 s (bands at 144 k-points) on 4 vCPUs (AMD EPYC).", "r²SCAN single point with band energies, 5 runs (8 atoms, 300 k-points): from 8 s (bands at 356 k-points) to 15 s (bands at 904 k-points) on 16 vCPUs (AMD EPYC), summing to 54 s.", "BoltzTraP2, band interpolation and Boltzmann transport, 4 runs (8 atoms, 6 bands): from 11 s (60 irreducible k-points) to 12 s (904 irreducible k-points) on 4 vCPUs (AMD EPYC), summing to 45 s.", "Together these used 19 vCPU-minutes."]}}